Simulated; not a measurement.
{"formula": "Cs2Li2CeSe4", "space_group": "C2/m", "property": "band gap", "method": {"name": "HSE06, without phonons or spin–orbit coupling, but for the values that name the coupling", "program": "dft", "known_error": "In our three tests on gaps that end in an empty f level, HSE06 without spin–orbit coupling lay 0 to 1.1 eV above the measured optical gap."}, "notes": ["The change that spin–orbit coupling makes to the gap is from HSE06 made self-consistent with it.", "Coordinates of k are in the reciprocal axes of the conventional cell.", "The remaining notes are on the crystal's structure and ground state.", "r²SCAN leaves the 4f electron of trivalent Ce at the Fermi level, which can make an insulator a metal. A partly filled 4f shell has several states in r²SCAN, and a calculation can end in one that is up to 0.1 eV per atom above the lowest."], "caution": "The crystal's structure or ground state is in some doubt; see the notes after the results.", "structure": {"cell": {"a": 15.66, "b": 4.34, "c": 8.169, "beta": 108.72}, "sites": [["Cs", "4i", 0.1392, 0, 0.5629], ["Li", "4i", 0.3196, 0, 0.0138], ["Ce", "2a", 0, 0, 0], ["Se", "4i", 0.1908, 0, 0.1524], ["Se", "4i", 0.4829, 0, 0.2217]], "relaxed_in": "r²SCAN+rVV10", "starting_structure": "a calculated one from the Alexandria database"}, "values": {"band_gap_eV": 1.69, "gap_type": "indirect", "valence_top_at": "zone-boundary point k = (1, 0, −0.5)", "conduction_bottom_at": "zone-boundary point k = (0.5, 0.5, 0)", "least_direct_gap_eV": 1.99, "least_direct_gap_at": "zone-boundary point k = (1, 0, −0.5)", "band_gap_with_spin_orbit_eV": 1.58, "least_direct_gap_with_spin_orbit_eV": 1.81}, "ground_state": {"method": "r²SCAN+rVV10", "program": "dft", "energy_above_hull_meV_per_atom": 0, "band_gap_eV": 0.93, "magnetic_order": "none"}, "notes_on_the_results": {"notes": ["The remaining notes are on the crystal's structure and ground state.", "Its Ce comes out tetravalent, with no moment, which is doubtful in a compound without N, O, F or Cl: in our tests Ce was trivalent in all 30 such compounds that had a gap and a measured structure, though most of their formulas ask for that. So the real crystal, if it exists, may have moments on Ce, and then a narrower gap or none, whatever the method's usual error."]}, "run_times": {"this_property": ["HSE06 single point with band energies, 2 runs (9 atoms, bands at 4 k-points): 44 s (16 k-points) and 2.4 min (72 k-points) on 16 vCPUs (AMD EPYC).", "r²SCAN+SOC single point with band energies (9 atoms, 60 k-points, with a search for the band edges over many further k-points): 9 s on 16 vCPUs (AMD EPYC).", "HSE06+SOC single point with band energies (9 atoms, 16 k-points, bands at 2 k-points): 3.4 min on 16 vCPUs (Intel Xeon).", "r²SCAN single point, 2 runs (9 atoms): 6 s (36 k-points) and 11 s (160 k-points) on 4 vCPUs (AMD EPYC).", "r²SCAN single point with band energies (9 atoms, 96 k-points, bands at 141 k-points): 11 s on 16 vCPUs (AMD EPYC).", "r²SCAN single point with band energies, 2 runs (9 atoms, 96 k-points, bands at 22 k-points): 11 to 20 s each on 4 vCPUs.", "Together these used 1.9 vCPU-hours."]}}